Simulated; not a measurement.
{"material": "amorphous SiO₂/largely crystalline HfO₂ with an oxide layer of 75% Ho and 25% U", "family": "dipole layers between amorphous silica and largely crystalline hafnia", "design": {"dopant": "U", "codopant": "Ho", "share": 75}, "added_cations_1e14_per_cm2": {"Ho": 5.44, "U": 1.81}, "method": "Learned potentials made this structure. NEP89 quenched the two films, and PET-MAD relaxed them, and then, with every mass set to 25 u, melted the middle of the stack at 5000 K, held it at 3200 K for 4.5 ps, cooled it to 1400 K in 9 ps and then to 100 K, and relaxed it. r²SCAN in our DFT code at 500 eV (PAW, Γ point, dipole correction) then relaxed it for up to 12 steps, towards 0.12 eV/Å. Atoms tagged 0 stayed where the potentials put them, and those tagged 2 moved as one body. The undoped stacks' and crystalline oxides' values were calculated beforehand in our DFT code, with the same PAW files. A threshold shift is the vacuum step of a blank, which is the same stack with a layer of HfO₂, less this stack's. The learned potential is poor for open 4f shells, so it melted Y in place of Ho, and only the DFT relaxation tells the two apart. There Ho is trivalent, with its 4f electrons held in the core, so their levels are left out of the gap.", "check_against_measurements": "This method missed its check: for six elements, differences between mean shifts were 0.32 V off, where 0.25 was allowed and predicting no change gives 0.44. That supports a large change's direction, and not its size. The other quantities are unchecked. No measured shift was compared for Ho. No measured shift was compared for U.", "limits": "There is no silicon channel, gate metal or fixed charge, and the layer was put at the interface by hand. The potentials have no explicit long-range electrostatics. PET-MAD's energies favour large dipoles more than r²SCAN's do, so it probably exaggerates differences between layers. The slab's free faces can set its gap. The melt's height is fixed by an assumed volume for each oxide, which the added thickness mostly repeats.", "note": "This is one small glass. Its step scatters from glass to glass by 0.6 to 1.2 V, depending on the layer, so only the mean of many is a prediction. A state's shares are as our DFT code divides it among the atoms, and another division would give other shares.", "caution": "Some of these results are doubtful; see the notes after them.", "zero_of_the_shifts": "The blank only adds HfO₂ to HfO₂, which should shift nothing, yet its vacuum step lies 0.26 ± 0.05 V from that of the stack with no layer, for an unknown cause. So the zero of these shifts is unsure by about that much, and those from the blank were mostly more negative than the measured ones. This layer's mean shift is negative from the blank and positive from the stack with no layer, so the calculation doesn't show which way it moves a threshold.", "threshold_shift_of_all_cells_V": {"mean": -0.225, "standard_error": 0.073, "cells": 126, "mean_from_the_stack_with_no_layer": 0.042}, "r2SCAN": {"vacuum_step_hafnia_less_silica_eV": -1.617, "slab_gap_eV": 1.252, "highest_filled_state_shares": {"O": 0.94, "Si": 0.03, "Hf": 0.0, "Ho": 0.02, "U": 0.0}, "lowest_empty_state_shares": {"O": 0.09, "Si": 0.0, "Hf": 0.0, "Ho": 0.0, "U": 0.91}, "threshold_shift_V": -0.058, "largest_force_left_eV_per_angstrom": 0.074, "dopants": {"Ho": {"effective_coordination_number": 5.55, "oxygen_bond_angstrom": 2.248, "share_of_its_oxygens_on_Si": 0.58, "share_of_its_oxygens_on_Hf": 0.48}, "U": {"effective_coordination_number": 4.35, "oxygen_bond_angstrom": 2.028, "share_of_its_oxygens_on_Si": 0.5, "share_of_its_oxygens_on_Hf": 0.2}}, "Si_O_Si_bridges": 38, "oxygens_on_one_Si": 20, "O_O_bonds": 0}, "structure_from_the_learned_potentials": {"cell_angstrom": [10.5, 10.5, 30.0], "elements": "O O O Si O O O Si Si Si O O O O Si O O O O O O O O O O Si Si O O O Si Si O Si O O Si O O O Si Si Si O Si O O Si O O O O O O O O Si O Si O O Si Si O Si O Si Si O Si O O O Hf O O Hf O O Hf O O O Hf O O Hf Hf Hf O O Hf Hf O O O Hf Hf O O O O O O O Hf O Hf Hf Hf O O O O O O O Hf O O Hf O O Hf O Hf O O O Hf Hf O Hf O O O O O O O O Hf Hf O O O O O O Ho O Ho Ho O Ho O O O O U O Ho O Ho O O U", "tags": "10011101101011011000001010011010111000100000101001110010001011000011011122122111111212222111221121222212211112121222111122112111111121211222212111111111111111111111111", "positions_angstrom": [[2.955, 0.54, 11.97], [8.244, 7.063, 5.344], [1.873, 1.411, 7.164], [2.055, 5.649, 11.898], [2.931, 8.487, 12.349], [2.315, 6.028, 10.33], [1.326, 9.439, 7.433], [6.762, 5.766, 10.993], [0.176, 3.093, 9.55], [7.905, 9.722, 8.64], [2.5, 9.915, 20.076], [9.821, 8.393, 6.623], [1.825, 6.062, 15.116], [0.823, 6.554, 12.468], [4.308, 3.884, 6.553], [0.667, 9.619, 11.769], [4.194, 3.636, 10.801], [9.495, 9.501, 8.97], [7.973, 9.884, 5.429], [5.726, 4.216, 5.83], [7.394, 2.097, 5.697], [3.8, 10.243, 7.658], [9.502, 4.178, 12.876], [7.485, 3.846, 7.746], [7.498, 5.891, 9.553], [7.238, 3.66, 6.133], [0.405, 1.994, 6.913], [1.814, 3.422, 9.438], [6.745, 4.139, 11.325], [1.698, 5.361, 7.9], [3.122, 0.574, 13.565], [2.68, 9.256, 8.28], [10.252, 3.025, 16.25], [2.209, 9.673, 11.42], [0.026, 2.456, 11.04], [7.784, 0.582, 7.759], [1.443, 4.853, 6.369], [3.001, 4.612, 5.858], [5.161, 3.376, 13.199], [8.394, 4.509, 5.355], [8.338, 4.94, 8.604], [3.43, 1.327, 7.553], [1.965, 6.646, 8.839], [0.536, 7.417, 8.896], [6.705, 0.07, 11.455], [4.382, 4.26, 8.157], [9.586, 4.304, 9.496], [0.031, 8.687, 8.025], [7.431, 8.528, 7.601], [2.502, 9.579, 9.849], [3.353, 0.333, 16.452], [7.066, 9.991, 9.952], [0.649, 3.451, 6.276], [0.347, 5.81, 5.566], [5.307, 6.406, 10.944], [4.195, 2.248, 6.466], [9.213, 5.822, 5.881], [9.158, 5.789, 7.508], [5.521, 3.1, 11.617], [9.852, 1.128, 6.033], [2.871, 2.027, 14.211], [9.4, 4.42, 16.628], [8.248, 0.815, 6.205], [3.086, 7.684, 8.22], [8.273, 8.459, 6.186], [10.147, 2.132, 8.308], [4.282, 9.75, 15.658], [3.488, 3.435, 9.363], [3.798, 1.894, 9.025], [0.203, 3.186, 12.499], [3.576, 8.299, 15.234], [7.553, 6.563, 12.184], [9.139, 1.096, 22.38], [5.216, 9.933, 23.081], [1.805, 6.902, 20.949], [3.942, 2.79, 24.278], [5.415, 6.253, 22.768], [9.819, 0.536, 15.486], [2.108, 7.855, 18.577], [3.749, 4.148, 20.149], [10.274, 10.339, 20.31], [9.316, 2.186, 18.526], [10.067, 7.997, 18.916], [2.835, 7.816, 24.024], [8.037, 0.202, 12.346], [1.047, 4.466, 22.585], [5.309, 2.72, 22.738], [7.769, 1.053, 23.916], [0.378, 6.462, 22.568], [10.356, 8.2, 14.238], [0.099, 2.837, 20.633], [8.453, 0.794, 19.813], [2.595, 4.469, 23.887], [3.396, 9.77, 24.473], [8.928, 3.951, 22.15], [9.466, 8.035, 21.882], [10.477, 2.664, 22.845], [4.085, 0.803, 20.276], [6.015, 8.201, 23.57], [6.864, 6.041, 24.265], [3.802, 4.373, 22.242], [6.33, 4.439, 22.361], [5.679, 9.456, 16.394], [8.729, 9.574, 23.878], [1.141, 8.411, 23.115], [6.284, 9.359, 18.315], [4.932, 2.605, 20.714], [1.287, 1.388, 15.6], [8.881, 3.88, 20.133], [7.99, 7.675, 23.439], [5.19, 0.603, 18.654], [9.138, 2.723, 24.397], [2.985, 2.246, 19.229], [1.464, 2.799, 24.45], [1.566, 6.224, 24.329], [1.119, 0.807, 22.909], [9.915, 5.88, 20.602], [0.871, 6.338, 19.216], [5.0, 3.649, 15.757], [7.151, 7.056, 21.701], [10.227, 9.903, 22.316], [3.869, 7.843, 22.366], [1.82, 10.26, 14.279], [5.84, 6.081, 18.836], [6.153, 0.11, 24.656], [8.402, 7.402, 20.065], [4.868, 4.376, 18.456], [7.894, 3.726, 16.82], [3.299, 5.945, 12.93], [3.509, 8.062, 20.292], [0.958, 9.553, 18.816], [0.934, 0.6, 17.575], [7.901, 4.367, 23.763], [4.928, 9.542, 20.911], [6.432, 0.992, 22.351], [7.63, 9.423, 20.05], [9.139, 5.43, 15.428], [6.663, 2.806, 24.246], [9.294, 6.099, 23.775], [3.819, 0.994, 22.402], [4.02, 6.081, 24.287], [8.64, 1.627, 16.612], [2.695, 1.189, 24.049], [7.584, 2.426, 20.37], [7.814, 0.276, 17.864], [7.311, 2.072, 14.989], [5.706, 9.458, 12.009], [5.979, 1.579, 11.342], [7.26, 7.521, 18.299], [3.261, 4.131, 14.416], [10.071, 4.886, 18.064], [9.893, 10.456, 13.249], [9.305, 6.238, 13.384], [2.307, 2.932, 16.534], [5.086, 7.608, 12.612], [0.364, 2.01, 13.599], [1.642, 4.097, 12.375], [7.526, 5.426, 19.644], [4.694, 6.089, 20.514], [1.808, 7.754, 14.175], [6.315, 5.652, 14.487], [0.982, 2.833, 18.491], [2.064, 4.721, 19.206], [4.243, 2.253, 17.306], [4.808, 7.904, 18.724], [4.488, 10.444, 14.173], [6.785, 3.894, 14.721]]}, "structure_after_r2SCAN": {"cell_angstrom": [10.5, 10.5, 30.0], "elements": "O O O Si O O O Si Si Si O O O O Si O O O O O O O O O O Si Si O O O Si Si O Si O O Si O O O Si Si Si O Si O O Si O O O O O O O O Si O Si O O Si Si O Si O Si Si O Si O O O Hf O O Hf O O Hf O O O Hf O O Hf Hf Hf O O Hf Hf O O O Hf Hf O O O O O O O Hf O Hf Hf Hf O O O O O O O Hf O O Hf O O Hf O Hf O O O Hf Hf O Hf O O O O O O O O Hf Hf O O O O O O Ho O Ho Ho O Ho O O O O U O Ho O Ho O O U", "tags": "10011101101011011000001010011010111000100000101001110010001011000011011122122111111212222111221121222212211112121222111122112111111121211222212111111111111111111111111", "positions_angstrom": [[2.768, 0.813, 11.862], [8.244, 7.063, 5.344], [1.873, 1.411, 7.164], [1.945, 5.852, 11.87], [3.002, 8.728, 12.309], [2.306, 6.066, 10.316], [1.326, 9.439, 7.433], [6.667, 5.804, 10.954], [0.168, 3.113, 9.53], [7.905, 9.722, 8.64], [1.956, 10.505, 19.969], [9.821, 8.393, 6.623], [1.569, 6.518, 14.951], [0.728, 6.841, 12.316], [4.308, 3.884, 6.553], [0.698, 9.638, 11.925], [4.129, 3.688, 10.77], [9.495, 9.501, 8.97], [7.973, 9.884, 5.429], [5.726, 4.216, 5.83], [7.394, 2.097, 5.697], [3.8, 10.243, 7.658], [9.394, 4.514, 12.684], [7.485, 3.846, 7.746], [7.487, 5.879, 9.565], [7.238, 3.66, 6.133], [0.405, 1.994, 6.913], [1.796, 3.427, 9.416], [6.645, 4.207, 11.397], [1.698, 5.361, 7.9], [2.866, 0.988, 13.462], [2.68, 9.256, 8.28], [9.876, 3.495, 16.152], [2.193, 9.85, 11.387], [-0.012, 2.556, 11.054], [7.784, 0.582, 7.759], [1.443, 4.853, 6.369], [3.001, 4.612, 5.858], [4.983, 3.474, 13.154], [8.394, 4.509, 5.355], [8.338, 4.94, 8.604], [3.43, 1.327, 7.553], [1.965, 6.646, 8.839], [0.536, 7.417, 8.896], [6.655, 0.133, 11.42], [4.382, 4.26, 8.157], [9.591, 4.328, 9.478], [0.031, 8.687, 8.025], [7.431, 8.528, 7.601], [2.421, 9.656, 9.826], [2.965, 0.899, 16.327], [7.014, 9.986, 9.935], [0.649, 3.451, 6.276], [0.347, 5.81, 5.566], [5.224, 6.462, 10.836], [4.195, 2.248, 6.466], [9.213, 5.822, 5.881], [9.158, 5.789, 7.508], [5.418, 3.139, 11.599], [9.852, 1.128, 6.033], [2.588, 2.443, 14.061], [8.962, 4.848, 16.48], [8.248, 0.815, 6.205], [3.086, 7.684, 8.22], [8.273, 8.459, 6.186], [10.147, 2.132, 8.308], [3.9, 10.251, 15.606], [3.461, 3.436, 9.333], [3.798, 1.894, 9.025], [0.05, 3.45, 12.434], [3.133, 8.802, 15.314], [7.363, 6.644, 12.184], [8.55, 1.721, 22.249], [4.626, 10.558, 22.95], [1.239, 7.498, 20.826], [3.352, 3.415, 24.147], [4.825, 6.878, 22.637], [9.56, 0.876, 15.428], [1.574, 8.433, 18.463], [3.192, 4.762, 20.02], [9.758, 10.931, 20.194], [8.888, 2.654, 18.338], [9.528, 8.581, 18.805], [2.246, 8.441, 23.893], [8.021, 0.362, 12.227], [0.458, 5.091, 22.454], [4.719, 3.345, 22.607], [7.18, 1.678, 23.785], [-0.212, 7.087, 22.437], [10.156, 8.517, 14.138], [-0.473, 3.426, 20.479], [7.961, 1.424, 19.671], [2.006, 5.094, 23.756], [2.806, 10.396, 24.342], [8.335, 4.563, 22.007], [8.887, 8.651, 21.76], [9.887, 3.289, 22.714], [3.521, 1.407, 20.173], [5.425, 8.826, 23.438], [6.274, 6.666, 24.134], [3.212, 4.998, 22.111], [5.74, 5.064, 22.23], [5.276, 10.005, 16.366], [8.14, 10.199, 23.747], [0.551, 9.036, 22.984], [5.766, 9.968, 18.306], [4.367, 3.225, 20.584], [1.033, 1.818, 15.539], [8.333, 4.515, 19.994], [7.401, 8.3, 23.308], [4.682, 1.223, 18.577], [8.548, 3.348, 24.266], [2.463, 2.847, 19.095], [0.875, 3.424, 24.319], [0.976, 6.849, 24.198], [0.53, 1.432, 22.778], [9.351, 6.485, 20.47], [0.329, 6.929, 19.105], [4.742, 3.97, 15.661], [6.568, 7.668, 21.566], [9.637, 10.528, 22.185], [3.279, 8.468, 22.235], [1.566, 10.664, 14.177], [5.28, 6.689, 18.704], [5.563, 0.735, 24.524], [7.854, 8.001, 19.951], [4.307, 4.983, 18.304], [7.459, 4.144, 16.624], [3.17, 6.185, 12.896], [2.96, 8.66, 20.162], [0.43, 10.128, 18.717], [0.572, 1.19, 17.517], [7.312, 4.992, 23.632], [4.387, 10.145, 20.767], [5.843, 1.617, 22.22], [7.125, 10.049, 19.963], [8.718, 5.802, 15.215], [6.073, 3.43, 24.115], [8.704, 6.724, 23.644], [3.229, 1.619, 22.271], [3.431, 6.706, 24.156], [8.313, 2.008, 16.448], [2.105, 1.814, 23.918], [7.037, 3.059, 20.117], [7.323, 0.821, 17.731], [7.146, 2.508, 14.722], [5.723, 9.533, 12.1], [5.889, 1.63, 11.305], [6.717, 8.131, 18.218], [2.968, 4.499, 14.435], [9.529, 5.398, 17.926], [9.797, 10.738, 13.241], [9.211, 6.54, 13.239], [1.968, 3.489, 16.332], [5.059, 7.628, 12.536], [0.092, 2.34, 13.601], [1.497, 4.34, 12.374], [6.966, 6.028, 19.508], [4.123, 6.686, 20.373], [1.622, 8.177, 13.961], [5.745, 5.987, 14.318], [0.48, 3.41, 18.364], [1.503, 5.299, 19.072], [3.839, 2.832, 17.293], [4.263, 8.516, 18.606], [4.2, 10.855, 14.105], [6.458, 4.276, 14.542]]}, "notes_on_the_results": {"known_limit": "Where our DFT code holds a lanthanide's 4f shell in the core, it uses pslibrary's PAW files with an added f projector. That projector was set by agreement with VASP, so a repeat in VASP isn't wholly independent. "}, "run_times": ["melt and quench of 2 cells with the learned potential PET-MAD, 64 runs (167 atoms): 2,405 to 5,706 s each on 4 vCPUs (AMD EPYC, Intel Xeon).", "r²SCAN relaxation in our DFT code, 128 runs (167 atoms): 357 to 2,439 s each on 16 vCPUs (AMD EPYC, Intel Xeon).", "HSE06 single point in our DFT code, 4 runs (167 atoms): 671 to 1,507 s each on 16 vCPUs (AMD EPYC, Intel Xeon)."]}